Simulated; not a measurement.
{"formula": "Bi2SbSe3", "space_group": "P-3m1", "property": "relaxed structure and formation energy", "method": {"name": "r²SCAN+rVV10", "program": "dft", "known_error": "On layered crystals in our tests, it missed measured formation enthalpies by 0.08 eV per atom and volumes by 1.9% on average. Its competing phases and elements may have used any of our builds. Put on one zero, their energies agreed within 0.13 meV per atom in nine of ten, but about one magnetic run in fifty ended in another state."}, "notes": ["The values with spin–orbit coupling rest on a further run, with no atom moved. All the others leave it out. In our tests on four compounds of Pb, formation energies lay 0.12 eV per atom below measured enthalpies on average without the coupling, and 0.03 below with it.", "The hull is built from a list of measured and predicted phases of these elements, in the same method. Most of those were relaxed by a learned potential and then loosely by DFT, which in a few left the potential's cell as it was.", "Without spin–orbit coupling, which lowers free atoms of Tl, Pb, Bi and Po, the cohesive energy is too high.", "A label such as Bi1 counts that element's sites, in the structure's order.", "The formation energy is relative to rhombohedral Bi, rhombohedral Sb and trigonal Se.", "Our list of phases has no other structure of this formula, so none was compared."], "structure": {"cell": {"a": 4.172, "c": 23.536}, "sites": [["Bi", "2c", 0, 0, 0.1242], ["Bi", "2d", "1/3", "2/3", 0.2867], ["Sb", "2d", "1/3", "2/3", 0.5334], ["Se", "2c", 0, 0, 0.3527], ["Se", "2d", "1/3", "2/3", 0.059], ["Se", "2d", "1/3", "2/3", 0.794]], "relaxed_in": "r²SCAN+rVV10", "before_relaxation": {"source": "a calculated one, made by putting other elements into a structure from the Materials Project or the Crystallography Open Database and relaxing it with the learned potential PET-OMat", "space_group": "P-3m1", "cell": {"a": 4.235, "c": 24.038}, "sites": [["Bi", "2c", 0, 0, 0.1319], ["Bi", "2d", "1/3", "2/3", 0.291], ["Sb", "2d", "1/3", "2/3", 0.5324], ["Se", "2c", 0, 0, 0.3562], ["Se", "2d", "1/3", "2/3", 0.0683], ["Se", "2d", "1/3", "2/3", 0.7875]]}}, "values": {"formation_energy_eV_per_atom": -0.361, "energy_above_hull_meV_per_atom": 5, "cohesive_energy_eV_per_atom": 3.03, "band_gap_eV": 0.0, "states_at_fermi_level_per_eV_per_atom": null, "unenhanced_sommerfeld_coefficient_mJ_per_K2_per_mol_of_atoms": null, "density_g_per_cm3": 7.27, "volume_Å3_per_atom": 29.56, "magnetic_order": "none", "formation_energy_with_spin_orbit_eV_per_atom": -0.282, "band_gap_with_spin_orbit_eV": 0.0, "states_at_fermi_level_with_spin_orbit_per_eV_per_atom": null, "dimensions_of_bonding": 2, "is_polar": false, "nearest_neighbours_Å": {"Bi–Se": 2.86, "Sb–Sb": 2.88}, "neighbours": {"Bi1": "6 Se (3 at 2.86 and 3 at 3.08 Å) [BiSe₆ octahedron, angles 85 to 94°]", "Bi2": "6 Se (3 at 2.87 and 3 at 3.07 Å) [BiSe₆ octahedron, angles 86 to 93°]", "Sb": "3 Sb at 2.88 Å [trigonal pyramid]", "Se1": "3 Bi at 2.87 Å", "Se2": "3 Bi at 2.86 Å", "Se3": "6 Bi (3 at 3.07 and 3 at 3.08 Å)"}, "lowest_mixture_of_other_formulas": [{"formula": "Bi2Se3", "space_group": "R-3m", "share_of_atoms": 0.833, "formation_energy_eV_per_atom": -0.439, "structure_is_from": "the Materials Project"}, {"formula": "Sb", "share_of_atoms": 0.167}], "energy_above_that_mixture_meV_per_atom": 5}, "notes_on_the_results": {"notes": ["DFT reaches this structure both by itself and after a learned potential has taken the relaxation's first steps. No distortion of lower symmetry was looked for, except any that an order of spins or orbitals brings, so the crystal may be unstable against one.", "Through its 6 Se, each Bi shares edges with 9 Bi, and corners with 3 Bi (Bi–Se–Bi 180°). That count leaves out Sb.", "The strongest bonds, judged by their lengths, form layers, and the shortest contact between those is Sb–Se at 3.60 Å.", "The relaxed crystal is itself among the listed phases, one built by analogy with a form of Bi₂SbTe₃.", "No moments survive from a start with parallel spins.", "It has no gap, as the valence and conduction bands overlap, by at least 0.21 eV.", "With spin–orbit coupling it has no gap, as the valence and conduction bands overlap by at least 0.21 eV. Without it there is none, as they overlap by at least 0.21 eV. The two overlaps come from different k-points, so a change in them needn't all be the coupling's.", "No value is given for the states at the Fermi level or the Sommerfeld coefficient, since the states vary too steeply with energy there for an average to describe them."]}, "run_times": {"relaxation_and_ground_state": ["r²SCAN+rVV10 single point, 3 runs (12 atoms): from 7 s (144 k-points, light settings) to 15 s (36 k-points, spin-polarised) on 4 vCPUs (AMD EPYC), summing to 35 s.", "r²SCAN+rVV10 single point (12 atoms, 144 k-points, spin-polarised, light settings): 9 s on 16 vCPUs (AMD EPYC).", "r²SCAN+rVV10 relaxation, 4 runs (12 atoms): from 9 s (288 k-points, 2 steps) to 14 s (144 k-points, 6 steps) on 16 vCPUs (AMD EPYC), summing to 47 s.", "r²SCAN+rVV10 single point with band energies, 4 runs (12 atoms, 200 k-points): from 8 s (bands at 8 k-points) to 18 s (bands at 232 k-points) on 16 vCPUs (AMD EPYC), summing to 51 s.", "r²SCAN+rVV10 single point with density of states (12 atoms, 98 k-points, 784-point k-mesh for the density of states): 11 s on 16 vCPUs (AMD EPYC).", "r²SCAN+rVV10+SOC single point with density of states (12 atoms, 98 k-points, 784-point k-mesh for the density of states): 41 s on 16 vCPUs (AMD EPYC).", "r²SCAN+rVV10+SOC single point with band energies (12 atoms, 98 k-points, bands at 9 k-points): 18 s on 16 vCPUs (AMD EPYC).", "Together these used 50 vCPU-minutes."]}}